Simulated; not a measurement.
{"formula": "LiNpMo2O8", "space_group": "C2", "property": "relaxed structure and formation energy", "method": {"name": "r²SCAN", "program": "dft", "known_error": "On compounds of Pa to Cm in our tests, with or without rVV10, it missed over 50 measured formation enthalpies by 0.07 to 0.08 eV per atom and 147 volumes by 2.2% on average."}, "notes": ["A learned potential took the relaxation's first steps, and DFT finished it. No distortion of lower symmetry was looked for, except any that an order of spins or orbitals brings, so the crystal may be unstable against one.", "The values with spin–orbit coupling rest on a further run, with no atom moved and the spins started along c. All the others leave it out. With Pa to Cm we haven't tested the coupling's effect on the formation energy against measurement, and it can differ much between functionals and between programs.", "The hull is built from a list of measured and predicted phases of these elements, in the same method. Most of those were relaxed by a learned potential and then loosely by DFT, which in a few left the potential's cell as it was.", "In our tests the cohesive energies of 22 transition metals missed by 0.4 eV per atom on average, and a compound carries its elements' errors in proportion.", "In our tests the cohesive energies of Th to Cm missed by up to 1 eV per atom.", "A label such as Mo1 counts that element's sites, in the structure's order.", "The formation energy is relative to bcc Li, α-Np, bcc Mo and O₂ molecules.", "Our list of phases has no other structure of this formula, so none was compared.", "A partly filled 5f shell has several states in r²SCAN, and a calculation can end in one that is up to 0.1 eV per atom above the lowest, with another gap and another ranking of the magnetic orders. An order of the 5f electrons can distort a crystal far more here than it really does: in our tests it strained a cubic one by 3.5%.", "The moments on neptunium are the spins alone, without the orbital moment, which opposes the spin and is usually as large or larger. The real moments on neptunium, and their order, may be quite different, or they may vanish.", "Neptunium has no stable isotope, so this crystal is radioactive.", "Its gap is called direct or indirect in the zone of the magnetic cell, which is twice as large as the crystal's primitive cell and folds its bands. r²SCAN puts the filled 5f levels of neptunium too high and the empty ones too low, so the real gap may be much wider than r²SCAN's, as it was by 1.5 to 2 eV in our tests of three dioxides.", "With spin–orbit coupling a gap in r²SCAN is usually too narrow, so it needn't be nearer the real one than the gap without.", "r²SCAN can choose the wrong magnetic order, or give one to a crystal that really has none."], "structure": {"cell": {"a": 7.387, "b": 11.384, "c": 5.173, "beta": 134.07}, "sites": [["Li", "2a", 0, 0, 0], ["Np", "2b", 0, 0.7118, 0.5], ["Mo", "2a", 0, 0.4575, 0], ["Mo", "2b", 0, 0.2018, 0.5], ["O", "4c", 0.1521, 0.5452, 0.9113], ["O", "4c", 0.1548, 0.1205, 0.4024], ["O", "4c", 0.2351, 0.3702, 0.3842], ["O", "4c", 0.237, 0.2862, 0.8891]], "relaxed_in": "r²SCAN", "before_relaxation": {"source": "a calculated one from the Open Quantum Materials Database", "space_group": "I-4", "cell": {"a": 5.218, "c": 11.246}, "sites": [["Li", "2a", 0, 0, 0], ["Np", "2c", 0, 0.5, 0.25], ["Mo", "2b", 0, 0, 0.5], ["Mo", "2d", 0, 0.5, 0.75], ["O", "8g", 0.1517, 0.2535, 0.8372], ["O", "8g", 0.1593, 0.7587, 0.4134]]}}, "values": {"formation_energy_eV_per_atom": -2.533, "energy_above_hull_meV_per_atom": 34, "cohesive_energy_eV_per_atom": 5.86, "band_gap_eV": 0.7, "gap_is_direct": true, "least_direct_gap_eV": 0.7, "density_g_per_cm3": 5.99, "volume_Å3_per_atom": 13.02, "magnetic_order": "antiferromagnetic", "kind_of_order_is_decided_in_this_method": true, "net_moment_μB_per_formula_unit": 0.0, "formation_energy_with_spin_orbit_eV_per_atom": -2.517, "band_gap_with_spin_orbit_eV": 0.5, "dimensions_of_bonding": 3, "is_polar": true, "nearest_neighbours_Å": {"Mo–O": 1.77, "Li–O": 2.05, "Np–O": 2.41}, "neighbours": {"Li": "6 O (2 at 2.05, 2 at 2.33 and 2 at 2.74 Å, the nearest two 96° apart) [2 more O at 2.91 Å]", "Np": "8 O (2 at 2.41, 2 at 2.44 and 4 at 2.46 Å) [NpO₈ triangular dodecahedron]", "Mo1 and Mo2": "4 O at 1.77 to 1.80 Å [MoO₄ tetrahedron, angles 106 to 118°]", "O1": "1 Mo at 1.79 Å, 1 Li at 2.33 Å and 1 Np at 2.46 Å", "O2": "1 Mo at 1.80 Å, 1 Li at 2.05 Å and 1 Np at 2.46 Å", "O3": "1 Mo at 1.78 Å, 1 Np at 2.41 Å and 1 Li at 2.74 Å", "O4": "1 Mo at 1.77 Å and 1 Np at 2.44 Å"}, "shortest_distances_of_other_pairs_Å": {"Li–Mo": 3.46, "Li–Np": 3.59, "Np–Mo": 3.7, "Mo–Mo": 3.84}, "lowest_mixture_of_other_formulas": [{"formula": "Mo4O11", "space_group": "P2_1/c", "share_of_atoms": 0.417, "formation_energy_eV_per_atom": -2.113, "structure_is_from": "OQMD"}, {"formula": "Li2MoO4", "space_group": "R-3", "share_of_atoms": 0.292, "formation_energy_eV_per_atom": -2.323, "structure_is_from": "the Materials Project"}, {"formula": "NpO2", "space_group": "Fm-3m", "share_of_atoms": 0.25, "formation_energy_eV_per_atom": -3.689, "structure_is_from": "the Materials Project"}, {"formula": "MoO2", "space_group": "P2_1/c", "share_of_atoms": 0.042, "formation_energy_eV_per_atom": -2.11, "structure_is_from": "the Materials Project"}], "energy_above_that_mixture_meV_per_atom": 34}, "notes_on_the_results": {"notes": ["The crystal's relaxation began in space group I-4 with 12 atoms in the primitive cell, and didn't keep that symmetry.", "Through its 6 O, Li shares edges with 2 Np, and corners with 2 Np and 6 Mo. Through its 8 O, Np shares edges with 2 Li, and corners with 2 Li and 8 Mo. Through its 4 O, Mo1 shares corners with 4 Li and 4 Np. Through its 4 O, Mo2 shares corners with 2 Li and 4 Np.", "Spin–orbit coupling changes the gap by at most a third, and on average narrows the direct gaps by under a third of the least one, so the bands are taken not to be inverted by it.", "A run with spin–orbit coupling can settle in several states, so it was started both afresh and from the saved density of a run without the coupling. The start from the density gives the values with the coupling, since it ended 34 meV per Np atom below the fresh start, which had a gap of 0.52 eV. These starts can't rule out a still lower state. Each run that read the density was on the DFT code, and its time includes a repeat of the run that saved it."]}, "run_times": {"relaxation_and_ground_state": ["The learned potential PET-OMat, first guess at the structure, which DFT may not use (12 atoms): 11 s on 4 vCPUs (Intel Xeon).", "r²SCAN single point, 4 runs (12 atoms, spin-polarised): from 30 s (75 k-points) to 2.4 min (256 k-points) on 4 vCPUs, summing to 4.4 min.", "r²SCAN single point, 6 runs (24 atoms, spin-polarised): from 14 s to 5.2 min (both of those: 64 k-points, light settings) on 16 vCPUs, summing to 13 min.", "r²SCAN relaxation, 3 runs (spin-polarised): from 45 s (12 atoms, 245 k-points, 2 steps) to 4.3 min (12 atoms, 245 k-points, 11 steps) on 16 vCPUs, summing to 8.7 min.", "r²SCAN single point with band energies, 3 runs (24 atoms, spin-polarised): from 48 s (45 k-points, bands at 11 k-points) to 2.9 min (128 k-points, bands at 114 k-points) on 16 vCPUs (Intel Xeon), summing to 5.8 min.", "r²SCAN+SOC single point with band energies, 4 runs (24 atoms, 45 k-points): from 5.8 min (bands at 11 k-points) to 22 min (with a search for the band edges over many further k-points) on 16 vCPUs (Intel Xeon), summing to 49 min.", "Together these used 21 vCPU-hours."]}}